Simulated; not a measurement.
{"material": "bilayer Bi₃Se₄", "family": "van der Waals bilayers", "design": {"layer": "Bi3Se4"}, "joint": "bilayer Bi₃Se₄", "method": "Two layers in vacuum, at 0 K, with their atoms and lattice relaxed in r²SCAN+rVV10 (PAW, 500 eV, and 700 eV for the lattice). They are also pressed up to 1.2 Å closer and relaxed again, and the lower minimum is kept. Stiffnesses are those between the layers' centres of mass, with each plane of atoms free to move as a whole, and that for shear is the mean of two directions. The parted layers keep the joint's lattice. Where a crystal has two unlike gaps that alternate, only one is calculated. Band gaps are found on a k-mesh, where any spin–orbit shift is r²SCAN's, and any shift to HSE06 is interpolated from a mesh that may be coarser. Energies and forces have no spin–orbit coupling or dipole correction. No other stacking, magnetic order or charge-density wave is sought.", "check_against_measurements": {"summary": "Against the shear modes of few-layer graphene, hBN and 18 stacks of chalcogenides, measured by Raman scattering or pump and probe, the mean shear stiffness was 38% off in a change between two of them, and it met the check's bar only without Bi₂Te₃ (Zhao et al., 2014), which had been set aside beforehand. It was too low in every case, and by 26 to 62% in the tellurides, among them MnBi₂Te₄ (Bartram et al., 2022), the only magnet or ternary, and one crystal's softer direction was threefold off (Froehlicher et al., 2017). Against breathing modes the normal stiffness was too low in 17 of 20 crystals, and most of its error is from Bi₂Te₃ and MnBi₂Te₄, whose measurements others contradict. The gap was 0.15 Å wider on average than 26 bulk crystals' (Crystallography Open Database), or 0.08 Å without the four whose outermost atoms are pnictogens. The work of separation missed its bar, and at 0.19 J/m² off in a change did no better than predicting none.", "properties": {"shear stiffness": {"bar": "met", "least_change_taken_as_resolved": "40%"}, "normal stiffness": {"bar": "missed, with an error in a change of 76% on all 20 crystals, against a bar of 28%, and 104% for predicting no change", "least_change_taken_as_resolved": "80%"}, "gap between the layers": {"bar": "missed, with an error in a change of 0.33 Å, against a bar of 0.15, and 0.64 for predicting no change", "least_change_taken_as_resolved": "0.35 Å"}}, "failed": {"work of separation": "an error in a change of 0.19 J/m², against a bar of 0.10 and 0.19 for predicting no change"}}, "start": "The layers began as they lie in a library's structure of the crystal, which a learned potential had relaxed. Their gap began at 3.01 Å. Once relaxed, they were pressed 1.2 Å closer and relaxed again, which led to the same energy, within 0.002 J/m².", "spins": "The calculation has no spin polarisation.", "k_mesh": [15, 15], "values": {"normal_stiffness_GPa_per_nm": 32.4, "breathing_mode_per_cm": 13.5, "breathing_mode_share_of_rigid_motion": 0.97, "shear_stiffness_GPa_per_nm": 17.0, "shear_modes_per_cm": [9.8, 9.8], "gap_between_outermost_nuclei_angstrom": 2.689, "nearest_atoms": "Se–Se", "nearest_distance_angstrom": 3.66, "work_of_separation_J_per_m2": 0.312, "rigid_pull_angstrom_and_J_per_m2": [[-0.363, 0.0359], [-0.183, 0.0081], [-0.003, 0.0], [0.177, 0.0058], [0.357, 0.0207], [0.537, 0.041], [0.717, 0.0639], [0.897, 0.0874], [1.077, 0.1102]], "one_layer_as_it_lies_in_the_joint": {"method": "r²SCAN+rVV10 without spin–orbit coupling", "band_gap_eV": 0}, "bilayer": {"method": "r²SCAN+rVV10 without spin–orbit coupling", "band_gap_eV": 0}}, "structure_before_relaxing": {"lattice_angstrom": [[4.3316, 0.0, 0.0], [-2.1658, 3.7513, 0.0], [0.0, 0.0, 37.8]], "symbols": ["Bi", "Se", "Se", "Bi", "Bi", "Se", "Se", "Bi", "Se", "Se", "Bi", "Bi", "Se", "Se"], "positions_angstrom": [[0.0, 0.0, 12.403], [0.0, 2.501, 10.774], [2.166, 1.25, 14.032], [2.166, 1.25, 8.782], [0.0, 2.501, 16.024], [0.0, 0.0, 7.408], [0.0, 0.0, 17.397], [2.166, 1.25, 25.397], [0.0, 0.0, 23.768], [0.0, 2.501, 27.026], [0.0, 2.501, 21.776], [0.0, 0.0, 29.018], [2.166, 1.25, 20.403], [2.166, 1.25, 30.392]], "layer": [0, 0, 0, 0, 0, 0, 0, 1, 1, 1, 1, 1, 1, 1]}, "structure": {"lattice_angstrom": [[4.3038, 0.0, 0.0], [-2.1519, 3.7272, 0.0], [0.0, 0.0, 37.8]], "symbols": ["Bi", "Se", "Se", "Bi", "Bi", "Se", "Se", "Bi", "Se", "Se", "Bi", "Bi", "Se", "Se"], "positions_angstrom": [[0.0, 0.0, 12.559], [0.0, 2.485, 10.92], [2.152, 1.242, 14.186], [2.152, 1.242, 8.948], [0.0, 2.485, 16.165], [0.0, 0.0, 7.557], [0.0, 0.0, 17.557], [2.152, 1.242, 25.244], [0.0, 0.0, 23.617], [0.0, 2.485, 26.883], [0.0, 2.485, 21.638], [0.0, 0.0, 28.855], [2.152, 1.242, 20.246], [2.152, 1.242, 30.246]], "layer": [0, 0, 0, 0, 0, 0, 0, 1, 1, 1, 1, 1, 1, 1]}, "run_times": ["r²SCAN+rVV10 relaxation of the lattice in the DFT code, 2 runs (14 atoms): 130 to 132 s each on 16 vCPUs (AMD EPYC).", "r²SCAN+rVV10 relaxation, 3 runs (7 to 14 atoms): 11 to 32 s each on 16 vCPUs (AMD EPYC).", "r²SCAN+rVV10 single points, 9 runs (14 atoms): 119 to 1,212 s each on 16 vCPUs (AMD EPYC, Intel Xeon).", "r²SCAN+rVV10 band edges, 2 runs (7 to 14 atoms): 22 to 27 s each on 16 vCPUs (AMD EPYC, Intel Xeon)."]}